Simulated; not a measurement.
{"material": "amorphous SiO₂/largely crystalline HfO₂ with an oxide layer of 75% Ce and 25% Dy", "family": "dipole layers between amorphous silica and largely crystalline hafnia", "design": {"dopant": "Ce", "codopant": "Dy", "share": 25}, "added_cations_1e14_per_cm2": {"Ce": 5.44, "Dy": 1.81}, "method": "Learned potentials made this structure. NEP89 quenched the two films, and PET-MAD relaxed them, and then, with every mass set to 25 u, melted the middle of the stack at 5000 K, held it at 3200 K for 4.5 ps, cooled it to 1400 K in 9 ps and then to 100 K, and relaxed it. r²SCAN in our DFT code at 500 eV (PAW, Γ point, dipole correction) then relaxed it for up to 12 steps, towards 0.12 eV/Å. Atoms tagged 0 stayed where the potentials put them, and those tagged 2 moved as one body. The undoped stacks' and crystalline oxides' values were calculated beforehand in our DFT code, with the same PAW files. A threshold shift is the vacuum step of a blank, which is the same stack with a layer of HfO₂, less this stack's. The learned potential is poor for open 4f shells, so it melted Y in place of Dy, and only the DFT relaxation tells the two apart. There Dy is trivalent, with its 4f electrons held in the core, so their levels are left out of the gap.", "check_against_measurements": "This method missed its check: for six elements, differences between mean shifts were 0.32 V off, where 0.25 was allowed and predicting no change gives 0.44. That supports a large change's direction, and not its size. The other quantities are unchecked. No measured shift was compared for Ce. Measured with Dy alone, in other stacks: about −0.25 V from a 1 nm cap, of which an unknown share reached the interface (Van Elshocht et al., Journal of Vacuum Science and Technology B 27, 209, 2009).", "limits": "There is no silicon channel, gate metal or fixed charge, and the layer was put at the interface by hand. The potentials have no explicit long-range electrostatics. PET-MAD's energies favour large dipoles more than r²SCAN's do, so it probably exaggerates differences between layers. The slab's free faces can set its gap. The melt's height is fixed by an assumed volume for each oxide, which the added thickness mostly repeats.", "note": "This is one small glass. Its step scatters from glass to glass by 0.6 to 1.2 V, depending on the layer, so only the mean of many is a prediction. A state's shares are as our DFT code divides it among the atoms, and another division would give other shares.", "caution": "Some of these results are doubtful; see the notes after them.", "zero_of_the_shifts": "The blank only adds HfO₂ to HfO₂, which should shift nothing, yet its vacuum step lies 0.26 ± 0.05 V from that of the stack with no layer, for an unknown cause. So the zero of these shifts is unsure by about that much, and those from the blank were mostly more negative than the measured ones.", "threshold_shift_of_all_cells_V": {"mean": -0.391, "standard_error": 0.057, "cells": 126, "mean_from_the_stack_with_no_layer": -0.13}, "r2SCAN": {"vacuum_step_hafnia_less_silica_eV": -1.018, "slab_gap_eV": 1.09, "highest_filled_state_shares": {"Si": 0.0, "O": 0.94, "Hf": 0.06, "Ce": 0.0, "Dy": 0.0}, "lowest_empty_state_shares": {"Si": 0.0, "O": 0.03, "Hf": 0.0, "Ce": 0.97, "Dy": 0.0}, "threshold_shift_V": 0.166, "largest_force_left_eV_per_angstrom": 0.114, "dopants": {"Ce": {"effective_coordination_number": 4.06, "oxygen_bond_angstrom": 2.16, "share_of_its_oxygens_on_Si": 0.37, "share_of_its_oxygens_on_Hf": 0.58}, "Dy": {"effective_coordination_number": 4.5, "oxygen_bond_angstrom": 2.236, "share_of_its_oxygens_on_Si": 0.78, "share_of_its_oxygens_on_Hf": 0.33}}, "Si_O_Si_bridges": 40, "oxygens_on_one_Si": 16, "O_O_bonds": 0}, "structure_from_the_learned_potentials": {"cell_angstrom": [10.5, 10.5, 30.0], "elements": "Si O Si O O O O O O Si O O O O Si Si O Si O Si O O O O Si O Si Si O O Si O O Si Si Si O O O Si O Si O O O Si Si Si Si O O O O O O O O O O O Si Si O O Si O O Si O O O O O O O Hf Hf O O Hf O O O Hf O O Hf O Hf O O Hf O Hf O O Hf Hf O O Hf O O Hf O O O O Hf Hf Hf O O O O O Hf O Hf O O O O O O O O Hf Hf O O O Hf Hf Hf O O O O O O Hf Hf O O Ce O Ce O O O O O O O Dy O O Dy Ce O Ce Ce O Ce O O", "tags": "00010100001101010001111001111001111101100101001000011001000111011110001111212111112121212121211111221211212122221112212222211211122122121222122211111111111111111111111", "positions_angstrom": [[9.522, 5.212, 6.669], [1.116, 10.161, 7.88], [8.882, 2.516, 6.662], [9.996, 7.63, 12.801], [2.77, 6.05, 5.837], [8.88, 3.088, 12.719], [8.828, 3.955, 5.885], [6.67, 3.954, 9.235], [2.35, 8.626, 5.955], [1.227, 9.735, 6.29], [9.184, 9.991, 13.983], [6.784, 1.302, 19.045], [7.623, 1.512, 6.395], [4.412, 8.273, 10.332], [9.323, 7.994, 6.609], [3.432, 4.54, 9.41], [2.025, 3.406, 5.574], [4.542, 7.228, 9.12], [2.175, 1.933, 7.625], [1.614, 0.14, 15.547], [8.469, 0.726, 10.931], [0.09, 1.241, 9.367], [1.643, 9.207, 14.81], [5.944, 7.46, 8.301], [6.15, 8.318, 6.921], [9.255, 7.775, 15.457], [1.424, 5.868, 11.365], [9.964, 7.798, 9.734], [2.66, 0.842, 10.003], [8.635, 5.38, 8.037], [1.447, 2.0, 6.168], [6.144, 9.874, 11.366], [6.234, 2.064, 11.075], [8.578, 7.054, 12.135], [9.343, 4.37, 11.908], [3.382, 6.257, 17.031], [1.71, 0.561, 5.447], [4.233, 3.172, 9.814], [3.638, 9.946, 12.348], [3.375, 7.465, 6.405], [9.518, 6.581, 5.827], [6.998, 0.699, 11.636], [7.717, 8.217, 6.501], [4.495, 5.725, 9.662], [3.365, 7.484, 8.03], [2.111, 4.739, 6.55], [9.148, 8.409, 13.991], [8.258, 4.146, 9.012], [6.875, 0.624, 7.562], [3.033, 4.495, 7.846], [9.944, 7.774, 8.115], [4.981, 7.901, 12.938], [1.907, 6.609, 16.505], [5.924, 9.937, 7.014], [8.842, 2.826, 8.26], [9.996, 9.366, 10.079], [4.935, 7.755, 5.95], [0.576, 4.932, 7.049], [10.242, 9.147, 5.921], [0.688, 6.899, 10.3], [9.309, 0.25, 9.586], [5.76, 2.677, 9.638], [5.98, 1.523, 8.554], [8.602, 7.278, 10.533], [4.816, 8.961, 11.761], [9.113, 4.211, 10.338], [4.385, 6.874, 15.902], [1.67, 0.915, 8.777], [10.326, 1.927, 6.29], [8.086, 10.448, 8.407], [2.196, 4.746, 10.417], [3.607, 6.8, 18.602], [10.248, 1.293, 18.976], [4.313, 2.759, 12.961], [1.448, 4.732, 24.548], [10.262, 7.7, 20.394], [8.453, 6.178, 23.018], [2.906, 1.094, 15.285], [3.037, 1.634, 18.719], [1.47, 10.44, 19.203], [8.486, 2.207, 15.198], [1.496, 1.165, 20.892], [6.696, 2.342, 22.542], [10.171, 2.765, 20.406], [1.441, 2.289, 24.486], [3.925, 4.701, 17.396], [3.196, 3.585, 24.125], [1.494, 6.552, 20.885], [6.698, 3.592, 24.129], [5.06, 0.477, 17.207], [4.951, 9.983, 24.545], [3.017, 2.617, 20.499], [10.194, 7.584, 22.528], [3.163, 7.847, 20.413], [8.486, 1.243, 20.901], [4.994, 8.902, 20.684], [8.461, 10.44, 19.291], [9.611, 1.388, 13.584], [6.701, 10.312, 22.732], [8.453, 9.99, 24.543], [6.696, 2.69, 20.41], [3.201, 5.056, 22.733], [6.625, 6.591, 18.852], [6.762, 7.87, 20.434], [10.197, 10.311, 22.721], [1.441, 8.991, 20.626], [3.195, 2.335, 22.537], [8.452, 3.811, 20.57], [4.951, 0.926, 23.023], [10.2, 8.838, 24.111], [1.448, 0.923, 23.01], [10.189, 2.338, 22.531], [6.56, 8.874, 15.665], [1.416, 3.717, 20.34], [8.452, 6.42, 20.8], [8.449, 2.296, 24.494], [4.951, 6.174, 23.022], [3.25, 9.468, 18.996], [3.202, 8.837, 24.115], [6.711, 7.59, 22.536], [3.204, 7.583, 22.532], [3.202, 10.308, 22.724], [4.945, 4.735, 24.553], [1.293, 10.243, 17.102], [6.759, 9.305, 18.911], [1.45, 7.542, 24.481], [4.897, 1.196, 20.857], [8.407, 5.293, 18.917], [5.069, 5.287, 19.161], [8.46, 7.546, 24.493], [6.7, 5.062, 22.739], [9.958, 6.664, 18.643], [8.448, 0.93, 23.016], [1.45, 6.169, 23.014], [5.066, 10.425, 19.25], [4.943, 2.292, 24.499], [6.652, 4.046, 18.818], [4.956, 7.542, 24.491], [8.45, 4.74, 24.55], [10.199, 5.056, 22.729], [4.913, 6.384, 20.877], [6.706, 8.84, 24.121], [10.196, 3.586, 24.121], [1.451, 9.983, 24.536], [0.33, 4.912, 12.134], [6.314, 3.281, 13.551], [7.708, 7.854, 13.285], [2.868, 1.461, 12.111], [7.986, 5.566, 16.848], [5.711, 2.304, 15.464], [7.192, 1.034, 13.208], [8.515, 8.95, 20.692], [0.385, 1.229, 15.223], [10.242, 9.214, 18.844], [0.847, 1.514, 12.607], [3.155, 7.721, 14.043], [8.525, 0.377, 17.201], [9.728, 3.753, 18.39], [0.278, 7.97, 16.976], [9.691, 2.202, 16.944], [6.235, 5.054, 14.427], [6.836, 6.728, 15.706], [4.022, 2.243, 16.722], [8.262, 5.494, 12.4], [6.874, 0.339, 15.745], [4.728, 3.717, 20.383], [2.33, 6.578, 12.45]]}, "structure_after_r2SCAN": {"cell_angstrom": [10.5, 10.5, 30.0], "elements": "Si O Si O O O O O O Si O O O O Si Si O Si O Si O O O O Si O Si Si O O Si O O Si Si Si O O O Si O Si O O O Si Si Si Si O O O O O O O O O O O Si Si O O Si O O Si O O O O O O O Hf Hf O O Hf O O O Hf O O Hf O Hf O O Hf O Hf O O Hf Hf O O Hf O O Hf O O O O Hf Hf Hf O O O O O Hf O Hf O O O O O O O O Hf Hf O O O Hf Hf Hf O O O O O O Hf Hf O O Ce O Ce O O O O O O O Dy O O Dy Ce O Ce Ce O Ce O O", "tags": "00010100001101010001111001111001111101100101001000011001000111011110001111212111112121212121211111221211212122221112212222211211122122121222122211111111111111111111111", "positions_angstrom": [[9.522, 5.212, 6.669], [1.116, 10.161, 7.88], [8.882, 2.516, 6.662], [9.933, 7.671, 12.717], [2.77, 6.05, 5.837], [8.769, 3.11, 12.604], [8.828, 3.955, 5.885], [6.67, 3.954, 9.235], [2.35, 8.626, 5.955], [1.227, 9.735, 6.29], [9.117, 10.03, 13.878], [6.796, 1.452, 18.675], [7.623, 1.512, 6.395], [4.388, 8.283, 10.314], [9.323, 7.994, 6.609], [3.414, 4.546, 9.407], [2.025, 3.406, 5.574], [4.542, 7.228, 9.12], [2.175, 1.933, 7.625], [1.559, 0.217, 15.29], [8.45, 0.726, 10.94], [0.082, 1.235, 9.358], [1.486, 9.239, 14.644], [5.944, 7.46, 8.301], [6.15, 8.318, 6.921], [9.203, 7.824, 15.354], [1.389, 5.842, 11.345], [9.937, 7.795, 9.725], [2.659, 0.84, 10.002], [8.635, 5.38, 8.037], [1.447, 2.0, 6.168], [6.116, 9.876, 11.326], [6.192, 2.068, 11.056], [8.521, 7.082, 12.065], [9.317, 4.402, 11.878], [3.353, 6.343, 16.818], [1.71, 0.561, 5.447], [4.219, 3.175, 9.781], [3.618, 9.969, 12.31], [3.375, 7.465, 6.405], [9.518, 6.581, 5.827], [6.952, 0.704, 11.609], [7.717, 8.217, 6.501], [4.475, 5.73, 9.679], [3.365, 7.484, 8.03], [2.111, 4.739, 6.55], [9.08, 8.456, 13.894], [8.258, 4.146, 9.012], [6.875, 0.624, 7.562], [3.033, 4.495, 7.846], [9.944, 7.774, 8.115], [4.938, 7.919, 12.917], [1.916, 6.695, 16.187], [5.924, 9.937, 7.014], [8.842, 2.826, 8.26], [9.981, 9.361, 10.093], [4.935, 7.755, 5.95], [0.576, 4.932, 7.049], [10.242, 9.147, 5.921], [0.63, 6.86, 10.293], [9.304, 0.245, 9.585], [5.74, 2.685, 9.616], [5.98, 1.523, 8.554], [8.538, 7.29, 10.466], [4.786, 8.973, 11.736], [9.146, 4.268, 10.305], [4.398, 6.995, 15.758], [1.67, 0.915, 8.777], [10.326, 1.927, 6.29], [8.086, 10.448, 8.407], [2.165, 4.722, 10.405], [3.544, 6.907, 18.365], [10.263, 1.449, 18.719], [4.283, 2.824, 12.929], [1.456, 4.896, 24.266], [10.27, 7.843, 20.121], [8.461, 6.341, 22.736], [2.861, 1.106, 14.879], [2.987, 1.849, 18.408], [1.472, 10.595, 18.961], [8.444, 2.305, 15.039], [1.515, 1.338, 20.612], [6.704, 2.506, 22.26], [10.18, 2.928, 20.152], [1.449, 2.453, 24.203], [3.887, 4.788, 17.157], [3.205, 3.749, 23.842], [1.5, 6.713, 20.593], [6.706, 3.756, 23.846], [4.929, 0.544, 16.945], [4.959, 10.147, 24.262], [3.01, 2.801, 20.228], [10.203, 7.748, 22.245], [3.153, 8.006, 20.157], [8.464, 1.403, 20.604], [5.014, 9.051, 20.41], [8.483, 10.57, 19.033], [9.52, 1.404, 13.404], [6.709, 10.476, 22.449], [8.462, 10.153, 24.26], [6.705, 2.808, 20.111], [3.209, 5.22, 22.45], [6.625, 6.738, 18.517], [6.771, 7.999, 20.144], [10.206, 10.475, 22.439], [1.437, 9.156, 20.38], [3.204, 2.498, 22.255], [8.457, 3.962, 20.296], [4.959, 1.09, 22.74], [10.209, 9.002, 23.828], [1.457, 1.087, 22.728], [10.198, 2.502, 22.249], [6.573, 8.978, 15.484], [1.419, 3.894, 20.083], [8.442, 6.573, 20.507], [8.457, 2.46, 24.212], [4.959, 6.338, 22.739], [3.252, 9.626, 18.755], [3.21, 9.001, 23.833], [6.719, 7.754, 22.254], [3.213, 7.747, 22.25], [3.211, 10.472, 22.442], [4.953, 4.899, 24.27], [1.36, 10.42, 16.871], [6.778, 9.447, 18.619], [1.458, 7.705, 24.198], [4.926, 1.356, 20.551], [8.415, 5.425, 18.654], [5.078, 5.426, 18.9], [8.469, 7.71, 24.211], [6.708, 5.226, 22.457], [9.965, 6.806, 18.36], [8.457, 1.094, 22.734], [1.458, 6.333, 22.732], [5.086, 10.544, 18.998], [4.952, 2.456, 24.216], [6.657, 4.195, 18.571], [4.964, 7.706, 24.209], [8.458, 4.904, 24.267], [10.208, 5.22, 22.446], [4.956, 6.541, 20.587], [6.714, 9.003, 23.838], [10.204, 3.75, 23.838], [1.46, 10.147, 24.253], [0.308, 4.9, 12.163], [6.27, 3.38, 13.44], [7.641, 7.895, 13.191], [2.806, 1.468, 12.128], [8.007, 5.577, 16.581], [5.699, 2.444, 15.381], [7.121, 1.048, 13.176], [8.519, 9.098, 20.42], [0.345, 1.318, 14.997], [10.265, 9.359, 18.583], [0.738, 1.525, 12.418], [3.073, 7.756, 13.974], [8.62, 0.438, 16.945], [9.759, 3.898, 18.146], [0.307, 8.116, 16.736], [9.7, 2.347, 16.717], [6.105, 5.17, 14.258], [6.778, 6.796, 15.553], [3.919, 2.32, 16.438], [8.237, 5.525, 12.373], [6.85, 0.419, 15.685], [4.726, 3.866, 20.105], [2.304, 6.563, 12.41]]}, "notes_on_the_results": {"known_limit": "Where our DFT code holds a lanthanide's 4f shell in the core, it uses pslibrary's PAW files with an added f projector. That projector was set by agreement with VASP, so a repeat in VASP isn't wholly independent. "}, "run_times": ["melt and quench of 2 cells with the learned potential PET-MAD, 64 runs (167 atoms): 2,269 to 6,037 s each on 4 vCPUs (AMD EPYC, Intel Xeon).", "r²SCAN relaxation in our DFT code, 127 runs (167 atoms): 453 to 4,989 s each on 16 vCPUs (AMD EPYC, Intel Xeon).", "HSE06 single point in our DFT code, 4 runs (167 atoms): 740 to 1,771 s each on 16 vCPUs (Intel Xeon).", "r²SCAN relaxation in our DFT code, with no result as it passed its time limit: 21,604 s on 16 vCPUs (Intel Xeon)."]}